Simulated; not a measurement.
{"formula": "Sr2AgAu", "space_group": "P2_1/m", "property": "Bader charges", "method": {"name": "r²SCAN, with Bader's analysis of the density", "program": "our DFT code", "known_error": "In our tests on over 100 crystals, our DFT code's and VASP's mean charges of an element differed by 0.01 e in the median, and by about 0.3 e at most, in perchlorates, where our DFT code's match a calculation with all the electrons."}, "notes": ["A Bader charge is not an oxidation state: in a salt it's usually smaller, and in an alloy it also counts how the atoms share the space.", "Our own script averages the atoms' charges, and gives any maximum of the density on a bond between two like atoms of a non-metal or metalloid to those atoms.", "Electrons between the atoms, as in an electride, count as an atom's unless the density has a maximum there.", "The values leave out spin–orbit coupling."], "structure": {"cell": {"a": 6.271, "b": 4.728, "c": 8.759, "beta": 110.5}, "sites": [["Sr", "2e", 0.2182, 0.25, 0.4331], ["Sr", "2e", 0.2254, 0.25, 0.9277], ["Ag", "2e", 0.647, 0.25, 0.7858], ["Au", "2e", 0.6433, 0.25, 0.2867]], "relaxed_in": "r²SCAN", "starting_structure": "a calculated one from the Alexandria database"}, "values": {"mean_charges_e": {"Sr": 1.32, "Ag": -1.12, "Au": -1.52}, "mean_basin_volumes_Å3": {"Sr": 22.2, "Ag": 37.0, "Au": 40.2}}, "ground_state": {"method": "r²SCAN", "program": "our DFT code", "energy_above_hull_meV_per_atom": 0, "magnetic_order": "none"}, "run_times": {"this_property": ["Our DFT code, r²SCAN single point with Bader charges (8 atoms, 378 k-points): 7 s on 16 vCPUs (AMD EPYC)."]}}